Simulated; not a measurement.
{"formula": "PdGaCrO6", "space_group": "P4_2nm", "property": "Raman spectrum", "method": {"name": "harmonic modes at Γ, from force constants by displacements in r²SCAN", "program": "The DFT code, with our own scripts for the modes and their symmetries", "known_error": "In our tests on 11 magnets with a gap, ten of them with a U, half of 62 measured Raman lines were met within 1.2%, and nine in ten within 3.8%."}, "notes": ["Only a few kinds of bond are examined in naming a mode's motion, so it may also stretch others.", "The lines' areas aren't calculated.", "Scattering by magnons is left out.", "The remaining notes are on the crystal's structure and ground state.", "r²SCAN can choose the wrong magnetic order, or give one to a crystal that really has none."], "caution": "The crystal's structure or ground state is in some doubt; see the notes after the results.", "values": {"lines_allowed_by_symmetry": 34, "strongest_line_cm-1": null, "strongest_line_percent_of_area": null, "strongest_line_efficiency_1e-9_per_cm_per_sr": null, "total_efficiency_1e-9_per_cm_per_sr": null, "lines": [{"frequency_cm-1": 115, "symmetry": "E", "kinetic_energy_and_motion": "Ga 56%, Cr 37%"}, {"frequency_cm-1": 137, "symmetry": "B1", "kinetic_energy_and_motion": "O 100%"}, {"frequency_cm-1": 158, "symmetry": "E", "kinetic_energy_and_motion": "Pd 57%, O 19%"}, {"frequency_cm-1": 195, "symmetry": "B2", "kinetic_energy_and_motion": "Ga 46%, Pd 35%"}, {"frequency_cm-1": 213, "symmetry": "E", "kinetic_energy_and_motion": "Ga 63%, O 23%"}, {"frequency_cm-1": 266, "symmetry": "E", "kinetic_energy_and_motion": "Cr 53%, O 26%, Ga 19%"}, {"frequency_cm-1": 276, "symmetry": "B2", "kinetic_energy_and_motion": "Pd 48%, Ga 35%, O 16%"}, {"frequency_cm-1": 280, "symmetry": "E", "kinetic_energy_and_motion": "O 62%, Pd 17%"}, {"frequency_cm-1": 296, "symmetry": "A1", "kinetic_energy_and_motion": "Ga 69%, Pd 25%"}, {"frequency_cm-1": 323, "symmetry": "E", "kinetic_energy_and_motion": "O 60%, Pd 27%"}, {"frequency_cm-1": 332, "symmetry": "B2", "kinetic_energy_and_motion": "Cr 60%, O 29%"}, {"frequency_cm-1": 340, "symmetry": "E", "kinetic_energy_and_motion": "O 46%, Pd 25%, Cr 20%"}, {"frequency_cm-1": 352, "symmetry": "E", "kinetic_energy_and_motion": "O 65%, Cr 27%"}, {"frequency_cm-1": 353, "symmetry": "B1", "kinetic_energy_and_motion": "O 100%"}, {"frequency_cm-1": 384, "symmetry": "A1", "kinetic_energy_and_motion": "Cr 67%, Pd 23%"}, {"frequency_cm-1": 395, "symmetry": "B1", "kinetic_energy_and_motion": "O 100%"}, {"frequency_cm-1": 471, "symmetry": "E", "kinetic_energy_and_motion": "O 99%; stretches Cr–O and Ga–O"}, {"frequency_cm-1": 498, "symmetry": "E", "kinetic_energy_and_motion": "O 92%; stretches Cr–O and Ga–O"}, {"frequency_cm-1": 516, "symmetry": "A1", "kinetic_energy_and_motion": "O 70%; stretches Cr–O"}, {"frequency_cm-1": 528, "symmetry": "B2", "kinetic_energy_and_motion": "O 96%; stretches Ga–O and Cr–O"}, {"frequency_cm-1": 546, "symmetry": "E", "kinetic_energy_and_motion": "O 97%"}, {"frequency_cm-1": 565, "symmetry": "A1", "kinetic_energy_and_motion": "O 97%; stretches Ga–O and Cr–O"}, {"frequency_cm-1": 570, "symmetry": "E", "kinetic_energy_and_motion": "O 90%"}, {"frequency_cm-1": 581, "symmetry": "A1", "kinetic_energy_and_motion": "O 97%"}, {"frequency_cm-1": 581, "symmetry": "B2", "kinetic_energy_and_motion": "O 87%"}, {"frequency_cm-1": 586, "symmetry": "E", "kinetic_energy_and_motion": "O 97%"}, {"frequency_cm-1": 619, "symmetry": "B2", "kinetic_energy_and_motion": "O 88%"}, {"frequency_cm-1": 626, "symmetry": "E", "kinetic_energy_and_motion": "O 88%; stretches Ga–O"}, {"frequency_cm-1": 628, "symmetry": "A1", "kinetic_energy_and_motion": "O 99%"}, {"frequency_cm-1": 672, "symmetry": "B2", "kinetic_energy_and_motion": "O 84%; stretches Cr–O"}, {"frequency_cm-1": 716, "symmetry": "B2", "kinetic_energy_and_motion": "O 94%; stretches Cr–O and Ga–O"}, {"frequency_cm-1": 732, "symmetry": "A1", "kinetic_energy_and_motion": "O 98%"}, {"frequency_cm-1": 733, "symmetry": "A1", "kinetic_energy_and_motion": "O 99%; stretches Ga–O and Cr–O"}, {"frequency_cm-1": 753, "symmetry": "B2", "kinetic_energy_and_motion": "O 98%; stretches Ga–O and Cr–O"}], "optical_modes_by_where_symmetry_allows_them": {"Raman": "3B1 + 9B2", "Raman and infrared": "8A1 + 14E", "neither Raman nor infrared": "3A2"}}, "structure": {"cell": {"a": 4.47, "c": 8.937}, "sites": [["Pd", "2a", 0, 0, 0], ["Ga", "2a", 0, 0, 0.3323], ["Cr", "2a", 0, 0, 0.665], ["O", "4c", 0.1887, 0.1887, 0.5045], ["O", "4c", 0.1906, 0.1906, 0.8234], ["O", "4c", 0.2038, 0.2038, 0.1689]], "relaxed_in": "r²SCAN", "starting_structure": "a calculated one from the Alexandria database"}, "ground_state": {"method": "r²SCAN", "program": "dft", "energy_above_hull_meV_per_atom": 70, "magnetic_order": "antiferromagnetic"}, "notes_on_the_results": {"notes": ["No program here can calculate the response to a field of this crystal in r²SCAN.", "A separate calculation of its harmonic spectrum, by frozen waves, found no imaginary mode at its own wavevectors.", "The remaining notes are on the crystal's structure and ground state.", "Without a U, the gap in r²SCAN of a compound with moments on an open d shell can be several times too narrow."]}, "run_times": {"this_property": ["r²SCAN finite-difference Γ-point phonons with their ground state (18 atoms, 216 k-points, spin-polarised): 21 min on 16 vCPUs (Intel Xeon)."]}}